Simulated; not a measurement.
{"formula": "RhPt2Cu", "space_group": "P4/mmm", "property": "band gap", "method": {"name": "HSE06, without phonons or spin–orbit coupling", "program": "dft", "known_error": "In our tests HSE06 closed several narrow gaps, of up to 0.3 eV, and an optical one of 0.75 eV. A zero can also be false where the real crystal has a lower symmetry."}, "notes": ["The remaining notes are on the crystal's structure and ground state.", "The magnetic orders were compared without spin–orbit coupling, which is strong on Rh, and can change which is lowest.", "r²SCAN can give a metal moments that are too large, or that the real one lacks, and can choose the wrong order."], "structure": {"cell": {"a": 2.741, "c": 7.498}, "sites": [["Rh", "1a", 0, 0, 0], ["Pt", "2h", 0.5, 0.5, 0.2591], ["Cu", "1b", 0, 0, 0.5]], "relaxed_in": "r²SCAN", "starting_structure": "a calculated one from the Alexandria database"}, "values": {"band_gap_eV": 0.0}, "ground_state": {"method": "r²SCAN", "program": "dft", "energy_above_hull_meV_per_atom": 22, "band_gap_eV": 0.0, "band_gap_with_spin_orbit_eV": 0.0, "magnetic_order": "ferromagnetic"}, "notes_on_the_results": {"notes": ["Neither spin has a gap at the Fermi level in HSE06.", "The remaining notes are on the crystal's structure and ground state.", "The crystal lies 22 meV per atom above another structure of this formula, one from Alexandria in space group Cmmm."]}, "run_times": {"this_property": ["HSE06 single point with band energies (4 atoms, 288 k-points, bands at 7 k-points, spin-polarised): 12 s on 16 vCPUs (AMD EPYC).", "HSE06 single point (4 atoms, 288 k-points, spin-polarised): 18 s on 16 vCPUs (Intel Xeon).", "Together these used 8.0 vCPU-minutes."]}}